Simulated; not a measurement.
{"formula": "CsPbI3", "space_group": "Pnma", "property": "a U for most anions' p and metals' d shells, and the gap", "method": {"name": "ACBN0, starting from the crystal as relaxed in r²SCAN+rVV10", "program": "Octopus 16.4; Quantum ESPRESSO 7.5", "run_in": "PBEsol+U by ACBN0", "as_run": ["Octopus calculated a U, less its J, for each shell below, from its own orbitals and occupations by ACBN0, self-consistently in PBEsol, without spin or spin–orbit coupling and with no atom moved."], "by_quantity": ["band gap: PBEsol with ACBN0's U's"], "in_general": "ACBN0 gives most anions' p shells and most metals' filled or filling d shells a U, from their Hartree–Fock energy, self-consistently in PBEsol without spin–orbit coupling. Its orbitals aren't orthogonalised, which can change gaps by 1 eV. A magnet starts from its ground state's order, and its orbitals' states aren't searched. On 67 crystals, four magnetic, our tests missed measured gaps by 0.5 eV on average, and by up to 2.4. Octopus calculates the U's and the bands, and Quantum ESPRESSO checks the gap with the same U's. Our own scripts read the gaps from them.", "caveats": ["Two forms have this group. This is the yellow one, and the black perovskite is calculated apart."]}, "notes": ["Octopus calculated a U, less its J, for each shell below, from its own orbitals and occupations by ACBN0, self-consistently in PBEsol, without spin or spin–orbit coupling and with no atom moved.", "The band edges were sought on the k-mesh, and at the ground state's own edges and nearest valleys."], "structure": {"cell": {"a": 10.448, "b": 4.789, "c": 17.746}, "sites": [["Cs", "4c", 0.0836, 0.25, 0.1715], ["Pb", "4c", 0.3396, 0.25, 0.9391], ["I", "4c", 0.1999, 0.25, 0.7862], ["I", "4c", 0.3385, 0.25, 0.5022], ["I", "4c", 0.4669, 0.25, 0.1142]], "relaxed_in": "r²SCAN+rVV10", "starting_structure": "a measured one from the Crystallography Open Database"}, "values": {"band_gap_by_ACBN0_in_eV": 3.35, "mean_U_of_the_most_electronegative_anion's_p_shell_by_ACBN0_in_eV": 4.1}, "notes_on_the_results": {"notes": ["Hubbard U: Pb 5d 14.70, I1 5p 4.01, I2 5p 4.15 and I3 5p 4.27 eV. No other shell gets one. A state counts towards a U by its share on that shell, so the U is smaller, often by half, where the shell's band mixes with another.", "Band gap: those U's give 3.35 eV (Quantum ESPRESSO, which checks it, gives 3.36 eV). It is indirect, and the least direct one is 3.42 eV. In plain PBEsol, on the same structure, the gap is 2.40 eV."]}, "run_times": {"this_calculation": ["Octopus, PBEsol ACBN0 self-consistent DFT+U ground state with a second run without U (20 atoms, 16 k-points, 28×62×104 real-space grid): 1.9 h on 32 vCPUs (Intel Xeon)."]}}